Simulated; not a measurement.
{"material": "amorphous SiO₂/largely crystalline HfO₂ with an oxide layer of 50% B and 50% Mg", "family": "dipole layers between amorphous silica and largely crystalline hafnia", "design": {"dopant": "Mg", "codopant": "B", "share": 50}, "added_cations_1e14_per_cm2": {"B": 3.63, "Mg": 3.63}, "method": "Learned potentials made this structure. NEP89 quenched the two films, and PET-MAD relaxed them, and then, with every mass set to 25 u, melted the middle of the stack at 5000 K, held it at 3200 K for 4.5 ps, cooled it to 1400 K in 9 ps and then to 100 K, and relaxed it. r²SCAN at 500 eV (PAW, Γ point, dipole correction) then relaxed it for up to 12 steps, towards 0.12 eV/Å. Atoms tagged 0 stayed where the potentials put them, and those tagged 2 moved as one body. The undoped stacks' and crystalline oxides' values were calculated beforehand in the DFT code, with the same PAW files. A threshold shift is the vacuum step of a blank, which is the same stack with a layer of HfO₂, less this stack's.", "check_against_measurements": "This method missed its check: for six elements, differences between mean shifts were 0.32 V off, where 0.25 was allowed and predicting no change gives 0.44. That supports a large change's direction, and not its size. The other quantities are unchecked.", "limits": "There is no silicon channel, gate metal or fixed charge, and the layer was put at the interface by hand. The potentials have no explicit long-range electrostatics. PET-MAD's energies favour large dipoles more than r²SCAN's do, so it probably exaggerates differences between layers. The slab's free faces can set its gap. The melt's height is fixed by an assumed volume for each oxide, which the added thickness mostly repeats.", "note": "This is one small glass. Its step scatters from glass to glass by 0.6 to 1.2 V, depending on the layer, so only the mean of many is a prediction. A state's shares are as the DFT code divides it among the atoms, and another division would give other shares.", "zero_of_the_shifts": "The blank only adds HfO₂ to HfO₂, which should shift nothing, yet its vacuum step lies 0.26 ± 0.05 V from that of the stack with no layer, for an unknown cause. So the zero of these shifts is unsure by about that much, and those from the blank were mostly more negative than the measured ones. This layer's mean shift is negative from the blank and positive from the stack with no layer, so the calculation doesn't show which way it moves a threshold.", "threshold_shift_of_all_cells_V": {"mean": -0.23, "standard_error": 0.079, "cells": 127, "mean_from_the_stack_with_no_layer": 0.039}, "r2SCAN": {"vacuum_step_hafnia_less_silica_eV": -1.933, "slab_gap_eV": 3.924, "highest_filled_state_shares": {"Si": 0.04, "O": 0.94, "Hf": 0.0, "B": 0.0, "Mg": 0.01}, "lowest_empty_state_shares": {"Si": 0.0, "O": 0.39, "Hf": 0.61, "B": 0.0, "Mg": 0.0}, "threshold_shift_V": 0.02, "largest_force_left_eV_per_angstrom": 0.042, "dopants": {"B": {"effective_coordination_number": 2.98, "oxygen_bond_angstrom": 1.365, "share_of_its_oxygens_on_Si": 0.18, "share_of_its_oxygens_on_Hf": 0.73}, "Mg": {"effective_coordination_number": 4.19, "oxygen_bond_angstrom": 2.025, "share_of_its_oxygens_on_Si": 0.46, "share_of_its_oxygens_on_Hf": 0.54}}, "Si_O_Si_bridges": 42, "oxygens_on_one_Si": 12, "O_O_bonds": 0}, "structure_from_the_learned_potentials": {"cell_angstrom": [10.5, 10.5, 28.0], "elements": "Si Si O O O O Si Si O Si Si Si O O Si O O O O O Si Si Si O Si Si O O Si Si O Si O O O O O Si Si O O O O O O O O O O O Si O Si O O O Si O O O Si O O O O O O O O Si Si O O O O O O O O Hf Hf O Hf Hf O O Hf O O Hf Hf O O O Hf O O O O O O O Hf O O Hf Hf Hf Hf O O Hf Hf O O O Hf Hf O O O O O O Hf O O Hf Hf O O O O Hf O O Hf O O O Hf O Hf O O O B O O B O O Mg Mg B O O O Mg Mg B O", "tags": "010100010111011111010101011000001110111100011011101101011010000110011010122222112222222112211212121211111112222112212221112122121212211111221111111111111111111111", "positions_angstrom": [[0.085, 1.847, 6.24], [1.006, 8.13, 9.292], [5.733, 1.923, 8.902], [1.109, 3.033, 11.162], [9.48, 2.924, 5.609], [9.494, 8.159, 6.18], [8.336, 3.964, 6.236], [0.98, 9.698, 11.986], [6.788, 7.422, 5.95], [2.668, 3.431, 11.125], [6.066, 1.519, 10.537], [3.7, 0.96, 12.239], [6.843, 3.628, 5.661], [5.112, 6.319, 11.714], [5.765, 7.547, 10.874], [2.884, 4.985, 11.443], [9.452, 2.19, 15.268], [10.075, 0.052, 11.591], [8.656, 5.58, 6.131], [7.158, 2.864, 14.084], [0.212, 9.227, 6.531], [10.218, 3.898, 11.319], [4.4, 2.756, 8.508], [10.428, 5.3, 11.99], [8.275, 7.118, 6.612], [8.601, 7.716, 9.674], [1.435, 8.912, 10.632], [4.267, 8.167, 5.169], [3.259, 9.254, 5.919], [3.869, 7.798, 8.287], [1.657, 8.867, 5.808], [5.261, 3.991, 5.922], [5.625, 8.275, 14.787], [7.356, 7.191, 10.59], [0.774, 8.66, 13.216], [4.216, 2.88, 5.297], [5.694, 8.849, 11.816], [7.539, 3.407, 12.519], [7.943, 1.689, 15.078], [3.481, 3.194, 9.742], [1.594, 2.156, 5.691], [10.28, 0.24, 6.044], [2.362, 7.375, 8.715], [4.884, 7.872, 9.548], [2.303, 0.136, 12.3], [8.092, 7.309, 8.232], [8.8, 1.436, 9.501], [4.667, 0.786, 10.945], [6.438, 2.862, 11.422], [3.715, 9.208, 7.489], [7.705, 6.14, 13.744], [8.66, 9.32, 9.803], [5.203, 6.975, 5.848], [7.557, 0.299, 14.37], [8.313, 3.641, 7.816], [7.26, 0.494, 11.138], [8.795, 0.223, 10.563], [0.012, 2.103, 7.842], [10.184, 7.236, 9.738], [4.516, 6.73, 7.288], [3.172, 1.799, 5.968], [5.078, 5.465, 5.222], [3.427, 1.845, 7.579], [2.773, 1.078, 17.275], [9.709, 3.891, 9.775], [3.462, 0.288, 5.412], [4.916, 3.97, 7.534], [4.727, 0.698, 13.498], [9.049, 3.004, 12.119], [9.313, 2.744, 8.71], [3.846, 5.715, 12.534], [0.502, 9.185, 8.15], [8.053, 7.51, 16.934], [4.302, 4.423, 21.019], [1.826, 2.667, 22.776], [4.634, 6.172, 22.83], [9.884, 2.665, 22.831], [1.826, 6.17, 22.777], [3.996, 10.285, 15.461], [9.969, 5.836, 16.248], [3.192, 9.669, 21.303], [7.074, 9.671, 22.775], [5.78, 7.918, 22.405], [0.528, 4.415, 22.406], [4.302, 0.92, 21.019], [1.774, 7.92, 20.818], [0.527, 7.916, 22.405], [4.671, 2.122, 15.485], [8.938, 9.738, 16.791], [0.53, 0.916, 22.406], [8.442, 9.668, 21.303], [0.494, 4.117, 16.736], [8.219, 6.166, 19.249], [9.554, 0.917, 21.018], [4.321, 2.563, 17.552], [7.025, 7.916, 20.818], [5.785, 2.748, 18.94], [1.826, 9.668, 22.776], [0.082, 9.318, 18.556], [7.076, 6.171, 22.778], [7.832, 7.699, 13.324], [7.724, 9.668, 19.139], [7.065, 4.414, 18.628], [5.228, 0.567, 17.904], [5.568, 4.347, 17.011], [1.485, 7.891, 18.697], [1.57, 4.476, 18.526], [3.191, 6.172, 21.304], [5.777, 0.918, 22.406], [4.634, 9.668, 22.83], [7.072, 2.668, 22.775], [3.88, 9.664, 17.328], [6.635, 9.274, 13.462], [9.885, 6.166, 22.828], [1.774, 4.419, 20.82], [0.456, 2.838, 18.872], [8.441, 2.666, 21.304], [8.442, 6.167, 21.303], [4.632, 2.672, 22.831], [8.313, 2.637, 19.085], [5.801, 6.004, 18.988], [5.168, 8.119, 17.815], [9.552, 4.414, 21.019], [7.502, 1.754, 16.698], [3.192, 2.671, 21.303], [7.024, 0.918, 20.819], [2.972, 2.723, 19.168], [5.777, 4.42, 22.407], [9.537, 2.793, 17.218], [7.022, 4.42, 20.82], [8.456, 4.51, 17.145], [1.774, 0.921, 20.818], [9.553, 7.918, 21.016], [7.022, 7.742, 18.722], [4.3, 6.562, 15.715], [2.918, 6.238, 19.097], [6.992, 1.048, 18.65], [3.078, 4.431, 17.126], [4.303, 7.92, 21.017], [9.884, 9.666, 22.83], [1.557, 1.115, 18.786], [2.788, 9.676, 19.15], [4.381, 6.04, 17.652], [0.472, 6.225, 18.221], [1.086, 6.153, 15.018], [8.948, 5.647, 14.59], [5.429, 6.977, 15.056], [2.359, 8.272, 16.923], [3.324, 2.519, 12.288], [9.928, 10.101, 17.643], [10.354, 0.878, 17.604], [4.229, 4.665, 13.73], [1.412, 8.139, 15.093], [2.842, 5.402, 14.966], [4.436, 0.906, 14.867], [6.361, 5.999, 14.743], [10.157, 7.923, 16.019], [7.371, 5.012, 12.617], [0.898, 6.584, 12.95], [5.604, 3.947, 14.926], [9.003, 8.385, 16.535], [2.868, 6.762, 13.266]]}, "structure_after_r2SCAN": {"cell_angstrom": [10.5, 10.5, 28.0], "elements": "Si Si O O O O Si Si O Si Si Si O O Si O O O O O Si Si Si O Si Si O O Si Si O Si O O O O O Si Si O O O O O O O O O O O Si O Si O O O Si O O O Si O O O O O O O O Si Si O O O O O O O O Hf Hf O Hf Hf O O Hf O O Hf Hf O O O Hf O O O O O O O Hf O O Hf Hf Hf Hf O O Hf Hf O O O Hf Hf O O O O O O Hf O O Hf Hf O O O O Hf O O Hf O O O Hf O Hf O O O B O O B O O Mg Mg B O O O Mg Mg B O", "tags": "010100010111011111010101011000001110111100011011101101011010000110011010122222112222222112211212121211111112222112212221112122121212211111221111111111111111111111", "positions_angstrom": [[0.085, 1.847, 6.24], [1.02, 8.155, 9.294], [5.733, 1.923, 8.902], [1.132, 3.126, 11.214], [9.48, 2.924, 5.609], [9.494, 8.159, 6.18], [8.336, 3.964, 6.236], [1.013, 9.846, 11.908], [6.788, 7.422, 5.95], [2.687, 3.518, 11.108], [6.111, 1.608, 10.53], [3.731, 1.093, 12.223], [6.843, 3.628, 5.661], [5.095, 6.448, 11.724], [5.746, 7.652, 10.86], [2.93, 5.079, 11.321], [9.395, 2.497, 15.256], [10.119, 0.193, 11.49], [8.656, 5.58, 6.131], [7.11, 3.143, 14.028], [0.212, 9.227, 6.531], [10.247, 4.002, 11.308], [4.4, 2.756, 8.508], [10.458, 5.427, 11.93], [8.275, 7.118, 6.612], [8.589, 7.772, 9.662], [1.465, 8.988, 10.602], [4.267, 8.167, 5.169], [3.259, 9.254, 5.919], [3.869, 7.798, 8.287], [1.657, 8.867, 5.808], [5.261, 3.991, 5.922], [5.658, 8.66, 14.678], [7.33, 7.285, 10.579], [0.723, 8.871, 13.157], [4.216, 2.88, 5.297], [5.619, 8.98, 11.752], [7.539, 3.619, 12.461], [7.896, 1.978, 15.012], [3.472, 3.193, 9.732], [1.594, 2.156, 5.691], [10.28, 0.24, 6.044], [2.362, 7.375, 8.715], [4.884, 7.916, 9.523], [2.343, 0.262, 12.232], [8.092, 7.309, 8.232], [8.686, 1.48, 9.474], [4.716, 0.897, 10.964], [6.492, 2.98, 11.36], [3.715, 9.208, 7.489], [7.642, 6.428, 13.593], [8.629, 9.382, 9.786], [5.203, 6.975, 5.848], [7.58, 0.585, 14.292], [8.313, 3.641, 7.816], [7.282, 0.557, 11.215], [8.79, 0.279, 10.54], [0.012, 2.103, 7.842], [10.176, 7.308, 9.772], [4.516, 6.73, 7.288], [3.172, 1.799, 5.968], [5.078, 5.465, 5.222], [3.427, 1.845, 7.579], [2.576, 1.526, 17.174], [9.754, 3.886, 9.763], [3.462, 0.288, 5.412], [4.916, 3.97, 7.534], [4.769, 0.878, 13.494], [9.051, 3.175, 12.137], [9.313, 2.744, 8.71], [3.775, 5.863, 12.459], [0.502, 9.185, 8.15], [7.914, 7.92, 16.83], [4.105, 4.879, 20.92], [1.628, 3.124, 22.678], [4.437, 6.628, 22.732], [9.687, 3.121, 22.733], [1.629, 6.626, 22.679], [3.73, 10.634, 15.38], [9.827, 6.241, 16.165], [2.994, 10.125, 21.205], [6.877, 10.127, 22.677], [5.582, 8.374, 22.307], [0.331, 4.871, 22.308], [4.105, 1.376, 20.921], [1.577, 8.376, 20.72], [0.33, 8.372, 22.307], [4.589, 2.413, 15.408], [8.792, 10.146, 16.674], [0.333, 1.372, 22.308], [8.245, 10.124, 21.205], [0.342, 4.523, 16.66], [8.034, 6.611, 19.148], [9.357, 1.373, 20.92], [4.15, 2.992, 17.434], [6.828, 8.372, 20.72], [5.603, 3.182, 18.825], [1.628, 10.124, 22.678], [-0.117, 9.65, 18.446], [6.879, 6.627, 22.68], [7.808, 7.984, 13.166], [7.574, 10.115, 19.036], [6.885, 4.853, 18.51], [5.055, 0.99, 17.815], [5.413, 4.762, 16.888], [1.319, 8.29, 18.614], [1.419, 4.904, 18.422], [2.994, 6.628, 21.206], [5.58, 1.375, 22.308], [4.436, 10.125, 22.732], [6.875, 3.124, 22.677], [3.706, 10.091, 17.264], [6.647, 9.6, 13.282], [9.688, 6.622, 22.73], [1.577, 4.875, 20.722], [0.292, 3.288, 18.802], [8.244, 3.122, 21.206], [8.245, 6.623, 21.205], [4.434, 3.128, 22.733], [8.119, 3.091, 18.996], [5.628, 6.45, 18.842], [5.018, 8.577, 17.727], [9.355, 4.871, 20.921], [7.369, 2.12, 16.604], [2.995, 3.127, 21.205], [6.827, 1.374, 20.721], [2.802, 3.171, 19.064], [5.58, 4.876, 22.309], [9.387, 3.21, 17.158], [6.825, 4.876, 20.722], [8.296, 4.923, 17.048], [1.577, 1.377, 20.72], [9.356, 8.374, 20.918], [6.865, 8.188, 18.61], [4.245, 6.986, 15.564], [2.76, 6.665, 19.004], [6.82, 1.487, 18.548], [2.927, 4.874, 17.006], [4.106, 8.377, 20.919], [9.687, 10.122, 22.732], [1.38, 1.556, 18.697], [2.588, 10.132, 19.055], [4.215, 6.506, 17.512], [0.301, 6.639, 18.14], [1.0, 6.527, 15.002], [8.879, 5.977, 14.479], [5.396, 7.364, 14.906], [2.251, 8.614, 16.867], [3.366, 2.651, 12.294], [9.708, 10.486, 17.61], [10.067, 1.284, 17.717], [4.116, 4.878, 13.718], [1.29, 8.503, 15.035], [2.754, 5.743, 14.889], [4.344, 1.192, 14.816], [6.272, 6.337, 14.558], [10.007, 8.331, 15.885], [7.368, 5.227, 12.516], [0.783, 6.798, 12.923], [5.555, 4.257, 14.849], [8.858, 8.797, 16.408], [2.755, 6.915, 13.11]]}, "run_times": ["melt and quench of 2 cells with the learned potential PET-MAD, 64 runs (162 atoms): 2,674 to 4,575 s each on 4 vCPUs (AMD EPYC, Intel Xeon).", "r²SCAN relaxation, 128 runs (162 atoms): 99 to 1,332 s each on 16 vCPUs (AMD EPYC, Intel Xeon).", "HSE06 single point, 4 runs (162 atoms): 365 to 832 s each on 16 vCPUs (AMD EPYC, Intel Xeon)."]}